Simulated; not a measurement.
{"formula": "CsAcW2O7", "space_group": "P4/mmm", "property": "refractive index and optical absorption", "method": {"name": "r²SCAN+U by independent particles, moved to HSE06's gap, without excitons, local fields, phonons or spin–orbit coupling", "program": "dft", "known_error": "We have no test on magnets, and in our tests on 54 other crystals with direct gaps over 1.2 eV, it missed the refractive index measured below the gap by 3% on average."}, "notes": ["In a magnet one shift for all transitions is crude, and those within an ion's own shell, which colour many such crystals, are missing. If p, d or f levels of W form a band edge, spin–orbit coupling mixes them, which can brighten a weak or forbidden transition, though not one that parity forbids, and can shrink the spread between polarisations.", "Spin–orbit coupling, which is left out, may change the gap and this spectrum.", "The onsets share the error of HSE06's gap. In our one test on a magnet of a 4d or 5d metal HSE06's gap was about 2 eV wider than the measured one, and in 44 magnetic insulators of 3d metals it missed by 0.7 eV on average.", "The remaining notes are on the crystal's structure and ground state.", "The gap in r²SCAN+U may be too narrow, but a U on Mo or W can also open a gap in a crystal that is really a metal.", "The magnetic orders were compared without spin–orbit coupling, which is strong on W, and can change which is lowest.", "r²SCAN+U can choose the wrong magnetic order, or give one to a crystal that really has none.", "A U can give moments to a compound with one d electron that really has none, as it does the metal SrVO₃, and VO₂, whose ions really pair."], "caution": "Some of these results are doubtful; see the notes after them.", "values": {"refractive_index_at_long_wavelengths": 2.16, "electronic_permittivity": 4.67, "refractive_index_at_589_nm": 2.31, "refractive_index_at_589_nm_by_polarisation": {"across c": 2.35, "along c": 2.24}, "birefringence_at_long_wavelengths": 0.006, "birefringence_at_589_nm": 0.114, "abbe_number": null, "onset_of_direct_absorption_at_1_per_μm_eV": 2.04, "onset_above_band_gap_eV": 0.44, "onset_of_direct_absorption_at_10_per_μm_eV": 2.92, "direct_absorption_at_589_nm_per_μm": 1.4, "efficiency_of_an_ideal_solar_cell_0.5_μm_thick_by_direct_absorption_percent": 15.7}, "structure": {"cell": {"a": 3.972, "c": 10.959}, "sites": [["Cs", "1a", 0, 0, 0], ["Ac", "1b", 0, 0, 0.5], ["W", "2h", 0.5, 0.5, 0.3012], ["O", "1d", 0.5, 0.5, 0.5], ["O", "2h", 0.5, 0.5, 0.1421], ["O", "4i", 0, 0.5, 0.3341]], "relaxed_in": "r²SCAN+U (U = 3 eV on W)", "starting_structure": "a calculated one from the Alexandria database"}, "ground_state": {"method": "r²SCAN+U", "program": "dft", "energy_above_hull_meV_per_atom": 28, "magnetic_order": "antiferromagnetic"}, "notes_on_the_results": {"notes": ["Every transition is moved down by 0.16 eV, which makes the least direct gap 1.82 eV, as in HSE06. The band gap in HSE06 is 1.60 eV, and without phonons nothing is absorbed between the two.", "The transition across r²SCAN+U's least direct gap is weak: its Kane energy 2|p|²/m is 0.02 eV, as a mean over polarisations (0.04 across c and 0.00 along c). No transition at that point up to 3.0 eV higher has a mean Kane energy of 1 eV.", "Some polarisation reaches 1 per μm at 1.94 eV, and at 3.03 eV all of them do, a spread of 1.08 eV. By axis, it is first reached at 1.94 eV across c and 3.03 eV along c. In between, the strongest absorption falls back to 1.4 per μm, at 2.56 eV.", "Up to 9 eV, the mean ε₂, smoothed by 0.1 eV, has peaks of 0.33 at 2.3 eV, 3.3 at 3.1 eV, 4.6 at 5.5 eV and 4.9 at 6.0 eV.", "Light of 589 nm lies above the direct gap, so the index there is the real part of a complex one, which we haven't tested and which can change fast with the wavelength. The mean index rises by 0.0717 from 656 to 486 nm, for an Abbe number of 18.3, which doesn't count, since the crystal absorbs at or near those wavelengths.", "Sunlight (AM1.5G) offers 25.4 mA/cm² above the band gap of 1.60 eV, of which a film 500 nm thick on a mirror, with no reflection at its front, absorbs 13.2 by direct transitions. With only the radiative loss of a perfect absorber with that gap, a film's efficiency would be 15.7%.", "HSE06 can hold up moments and open a false gap in a compound of a 4d or 5d metal that is really a metal, as many ruthenates and molybdates are.", "The remaining notes are on the crystal's structure and ground state.", "The lowest calculated mixture of competing phases rests on the fitted energy of W, with which that metal's compounds are usually off by 0.1 eV for each of its atoms, and seldom by over 0.3. Alloys and other metal-rich compounds of W are left out in r²SCAN+U, and one of them might lower the mixture."]}, "run_times": {"this_property": ["HSE06 single point with band energies, 2 runs (22 atoms, 9 k-points, bands at 8 k-points, spin-polarised): 40 to 62 s each on 32 vCPUs (Intel Xeon).", "PBEsol+U single point, 2 runs (22 atoms, 9 k-points, spin-polarised): 13 to 17 s each on 4 vCPUs (Intel Xeon).", "PBEsol+U search for the lowest filling of the orbitals (22 atoms, 9 k-points, spin-polarised, light settings): 67 s on 4 vCPUs (Intel Xeon).", "r²SCAN+U single point with independent-particle optics, 2 runs (22 atoms, 147 k-points, spin-polarised): 33 s (1 k-point for the optics, 77 empty bands) and 9.1 min (116 empty bands, k·p interpolation between the k-points) on 16 vCPUs (Intel Xeon).", "Together these used 3.6 vCPU-hours."]}}